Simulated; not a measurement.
{"formula": "La2IrS5", "space_group": "Pbam", "property": "magnetic moments under pressure", "method": {"name": "r²SCAN, from cells of slightly less and more volume with the shape and atoms relaxed, at 0 K", "program": "dft", "known_error": "In our tests of r²SCAN on three strongly magnetic metals, the net moment's fall with pressure was within 12% of the measured one in two of them, but three times too small in YFe₂, and in 29 crystals whose d ln m/d ln V was 1 or more, another meta-GGA found no magnetic order in half, and typically differed by a factor of two in the rest."}, "notes": ["The values leave out spin–orbit coupling."], "caution": "The crystal's structure or ground state is in some doubt; see the notes after the results.", "values": {"log_moment_slope_with_log_volume": 3.6, "hydrostatic_bulk_modulus_GPa": 78.6}, "structure": {"cell": {"a": 7.987, "b": 11.037, "c": 3.886}, "sites": [["La", "4g", 0.1023, 0.3274, 0], ["Ir", "2b", 0, 0, 0.5], ["S", "2d", 0, 0.5, 0.5], ["S", "4g", 0.1684, 0.0523, 0], ["S", "4h", 0.1175, 0.7995, 0.5]], "relaxed_in": "r²SCAN", "starting_structure": "a calculated one from the Open Quantum Materials Database"}, "ground_state": {"method": "r²SCAN", "program": "dft", "energy_above_hull_meV_per_atom": 104, "magnetic_order": "ferromagnetic", "kind_of_order_is_decided_in_this_method": false}, "notes_on_the_results": {"notes": ["With 2% less and more volume (steps of 0.02 in ln V), and the shape and atoms relaxed, in the same magnetic order, the pressure changes by +1.63 and −1.51 GPa, which is a bulk modulus of 78.6 GPa. Each 1% of volume changes a by 0.58%, b by 0.27% and c by 0.15%.", "The integral of the spin density's size, which is 0.08 μB per atom, changes by −7.39% when squeezed and by +7.00% when stretched, so d ln m/d ln V is 3.60. The net moment changes by −0.043 and +0.041 μB per formula unit.", "The remaining notes are on the crystal's structure and ground state.", "The magnetic order is undecided, since the lowest states are too close to rank with confidence. DFT often gives a metal weak moments that the real one lacks, so this one's may not be real.", "Spin–orbit coupling takes the ground state's density of states at the Fermi level from 0.41 to 0.60 per eV per atom. So large a change may come from a sharp peak, and is then unreliable.", "Spin–orbit coupling takes the ground state's largest spin moment from 0.29 to 0.12 μB."]}, "run_times": {"this_property": ["r²SCAN relaxation in a fixed cell, 6 runs (16 atoms, 270 k-points, spin-polarised): from 30 s (3 steps) to 2.2 min (5 steps) on 16 vCPUs, summing to 6.5 min."]}}